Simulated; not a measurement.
{"formula": "SrGdCuTeS2", "space_group": "Cmcm", "property": "magnetic ordering temperature, exchange couplings and magnons", "method": {"name": "r²SCAN+rVV10 fit to collinear orders' energies, with a classical Monte Carlo", "program": "The DFT code and UppASD 6.0.2", "known_error": "Our tests had too few crystals with such spins to give its error."}, "notes": ["The couplings are from the energies of collinear orders, with the relaxed crystal held. 12 runs were made, in cells of up to 24 atoms. The k-meshes have 15 to 40 points.", "The Curie–Weiss temperature is much rougher than an ordering temperature, and can have the wrong sign where couplings compete.", "With the same couplings, quantum spins S would have mean-field and Curie–Weiss temperatures (S + 1)/S times as large as these classical ones.", "The model leaves out the spins' dipolar energy, which matters where they order at a few kelvin.", "The values leave out spin–orbit coupling.", "The remaining notes are on the crystal's structure and ground state.", "Without spin–orbit coupling, a narrow gap in r²SCAN+rVV10 of a compound of Sb, Te, Hg or Tl can be too wide as well as too narrow.", "r²SCAN+rVV10 can choose the wrong magnetic order, or give one to a crystal that really has none."], "caution": "Some of these results are doubtful; see the notes after them.", "values": {"neel_temperature_K": null}, "structure": {"cell": {"a": 4.037, "b": 13.887, "c": 11.028}, "sites": [["Sr", "4c", 0, 0.214, 0.25], ["Gd", "4a", 0, 0, 0], ["Cu", "4c", 0, 0.5207, 0.25], ["Te", "4c", 0, 0.9009, 0.25], ["S", "8f", 0, 0.379, 0.582]], "relaxed_in": "r²SCAN+rVV10", "starting_structure": "a calculated one from the Open Quantum Materials Database"}, "ground_state": {"method": "r²SCAN+rVV10", "program": "dft", "energy_above_hull_meV_per_atom": 59, "magnetic_order": "antiferromagnetic"}, "notes_on_the_results": {"notes": ["The fit is too poor for any of the figures below to be given as a value. Such a misfit comes from couplings of more than two spins, from orbitals that are filled differently in different orders, or from longer couplings than could be fitted.", "They are fitted to E = −Σ J e·e over pairs of unit vectors, so a positive J favours parallel spins. There are 4 couplings, out to 7.2 Å, which take in those of longer bonds. Of the couplings, 2 are too small to tell from none, and taken as none. The model lacks a coupling between spins two steps apart along a row of neighbours, at 8.1 Å, which no order in a merely doubled cell can show. The fit misses the energies by 0.14 meV per spin, where those energies span 0.94 meV per spin. The spins are Gd 7.0 μB, by the orders' net moments.", "The chief couplings in meV, each with the first atom's number of such neighbours and how their spins lie: Gd–Gd −0.28 (2 at 4.04 Å, opposed), −0.07 (4 at 6.83 Å, opposed).", "All of one atom's couplings add up to: Gd +0.84 meV. In such a sum each counts as positive where it favours this order. In the model, parallel spins lie 0.84 meV per spin above this order, with the structure held.", "In the model this order is stable against every small turn, so no spiral, canting or other order lies lower.", "In a classical Monte Carlo (UppASD) it orders at 1.4 K, against 3.3 K in mean field. In one direction its order has next to no stiffness, since its layers or chains are hardly coupled or since couplings cancel, and a lone layer or chain of such spins never quite orders. So the Monte Carlo's figure is only an estimate: the temperature at which the order spreads across the finite sample that was simulated, or across one of its layers. Whether and where the real crystal orders would depend on its anisotropy and on quantum fluctuations, which are left out. The Curie–Weiss temperature is −3.3 K for these classical spins.", "Magnons, by UppASD's linear spin-wave theory without anisotropy: their band is 0.24 meV wide, and long waves travel at 0.15 km/s in the fastest direction. The long waves' speed in the slowest direction couldn't be settled."]}, "run_times": {"this_property": ["r²SCAN+rVV10 single point, 10 runs (24 atoms, spin-polarised): from 7 s to 18 s (both of those: 24 k-points) on 16 vCPUs, summing to 2.0 min.", "r²SCAN+rVV10 single point, 2 runs (12 atoms, 40 k-points, spin-polarised): 10 s each on 4 vCPUs (AMD EPYC).", "UppASD, classical Heisenberg Monte Carlo temperature scan with the model's ground state and spin waves (4 spins and 12 couplings per cell, supercells of some thousands of spins): 24 s on 16 vCPUs (Intel Xeon).", "Together these used 39 vCPU-minutes."]}}